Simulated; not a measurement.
{"formula": "PdPt", "space_group": "I4_1/amd", "property": "orbital make-up of the electronic states", "method": {"name": "r²SCAN, with Löwdin's projections of the states", "program": "our DFT code", "known_error": "In our tests on 61 crystals, our DFT code and VASP agreed within 0.05 eV on a centre and 1 point on a share nine times in ten, but another choice of orbitals often changes a share by 10 to 60% of itself, and typically moves a centre by 0.1 eV, or by 0.3 for an early metal's d and 0.7 for a metal's p."}, "notes": ["Our DFT code projects the states on free atoms' orbitals, made orthogonal by Löwdin's method, and our own script averages over energy, so counts and shares are approximate.", "A shell's centre is the mean energy of the middle 80% of its filled states, over all its element's atoms, and its marks are the means around their 10% and 90% points. Its count includes its share of the bonds, so a formally empty shell has one too.", "Energies are from the Fermi level, and states are counted down to −12 eV. A shell may have gaps between its marks, so its centre is a mean and needn't be a level. Weight in a distant band can pull a mark far out, and the centre too.", "Densities of states are of both spins, and are converged to about 5%, except beside narrow peaks and in dips. Those at the Fermi level are averaged over about 0.1 eV, so beside a steep edge they take in its tail.", "The rest of the states lies in shells that aren't named, such as most elements' outer s, or in no orbital, as between the atoms. Most metals' empty p shells aren't projected on, so their neighbours' counts and shares take in part of that weight.", "These states are calculated without spin–orbit coupling, which would split Pt 5d.", "The remaining notes are on the crystal's structure and ground state.", "The magnetic orders were compared without spin–orbit coupling, which is strong on Pt, and can change which is lowest."], "caution": "The crystal's structure or ground state is in some doubt; see the notes after the results.", "structure": {"origin_choice": 2, "cell": {"a": 3.933, "c": 7.817}, "sites": [["Pd", "4a", 0, 0.75, 0.125], ["Pt", "4b", 0, 0.25, 0.375]], "relaxed_in": "r²SCAN", "starting_structure": "a calculated one from the Alexandria database"}, "values": {"filled_shells": {"Pd 4d": {"electrons_per_atom": 9.2, "centre_eV": -2.83, "lower_mark_eV": -5.3, "upper_mark_eV": -0.6}, "Pt 5d": {"electrons_per_atom": 8.9, "centre_eV": -3.18, "lower_mark_eV": -5.5, "upper_mark_eV": -0.6}}, "states_at_the_fermi_level_per_eV_per_atom": 1.14, "mean_states_per_eV_per_atom_in_ranges_from_the_fermi_level": {"−1.5 to 0 eV": 1.49, "−0.3 to 0 eV": 1.46, "0 to 0.3 eV": 1.14, "0 to 1.5 eV": 0.53}, "shares_at_the_fermi_level_percent": {"Pt 5d": 51, "Pd 4d": 44, "the rest": 5}, "states_at_the_fermi_level_per_eV_per_atom_of_its_element": {"Pd 4d": 1.0, "Pt 5d": 1.16}}, "ground_state": {"method": "r²SCAN", "program": "our DFT code", "energy_above_hull_meV_per_atom": 9, "magnetic_order": "ferromagnetic"}, "notes_on_the_results": {"notes": ["Within 1.5 eV of the Fermi level the density of states, per eV and atom and averaged over about 0.1 eV, is highest (1.86) at −0.35 eV. Within 1.5 eV of the Fermi level it is lowest (0.24) at +1.15 eV.", "The remaining notes are on the crystal's structure and ground state.", "The crystal lies 9 meV per atom above another structure of this formula, one from the Materials Project in space group R-3m.", "DFT often gives a metal weak moments that the real one lacks, so this one's may not be real.", "Spin–orbit coupling takes the ground state's density of states at the Fermi level from 1.14 to 1.48 per eV per atom. So large a change may come from a sharp peak, and is then unreliable.", "Spin–orbit coupling takes the ground state's largest spin moment from 0.53 to 0.30 μB."]}, "run_times": {"this_property": ["Our DFT code, r²SCAN single point with density of states (4 atoms, 10×10×10 k-mesh, 19×19×19 k-mesh for the density of states, spin-polarised): 42 s on 16 vCPUs (Intel Xeon)."]}}